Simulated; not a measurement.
{"series": "on amorphous InGaZnO₄ with 6.9 OH per nm²: first GaL₃ binds at O–H and loses L as HL; and in this step the grafted group loses L as HL to another O–H", "what_changes": "the ligand L", "about": "These values are gathered from the members' own records, and the series may have further members that aren't given here. A pair of members is compared in the methods that have both. The methods disagree on it if two put it in opposite orders, each by more than any stated margin, and it's otherwise too close to tell if one is within that margin. Signs are counted likewise. A percentage is null where the mean size is within the margin. Agreement between methods doesn't show that they're right.", "quantities": [{"quantity": "the barrier from the lowest earlier minimum on the surface to the saddle, in eV"}, {"quantity": "the largest rise on the whole way from the reactants to the products, any desorption included, in eV"}, {"quantity": "the reaction energy, in eV", "methods_and_checks": ["Plane-wave PAW DFT on slabs in the DFT code, with no zero-point terms. A learned potential proposed the structures, r²SCAN+rVV10 converged them, and any other method is a single point on those. This sort of step missed our check against measurements. Against 4 measured apparent activation energies, of silanes with silica's OH and of water with Al–CH₃, with zero-point terms added, r²SCAN+rVV10 was off by 0.27 eV on average (31% of their mean size), and too low in 2. On the same structures the error was 0.26 eV (30%) in HSE06-D3(BJ), 0.28 eV (33%) in rev-vdW-DF2, 0.48 eV (56%) in RPBE. Of 5 differences over 0.3 eV between those cases, r²SCAN+rVV10 had the right sign in 3, and was off by 0.45 eV (55%) on average. One reference was measured in supercritical CO₂, and one is our slope through two measured rates. No barrier of a metal precursor, or on a nitride, was checked. As a rough test of energies, one molecule's ligand exchanges in r²SCAN+rVV10 released this share of a whole cycle's measured heat, which includes the film's condensation: 72% for Al₂O₃. RPBE has no dispersion term, so can put a state that dispersion binds, as it does a large adsorbed molecule, far too high. The methods' agreement is therefore also counted without it."], "members": [{"member": "Et", "note": "Its own record lists a doubt. It lies at whichever site of one amorphous patch its own search chose, so a difference from another member can be that of their sites.", "r²SCAN+rVV10": 0.01, "HSE06-D3(BJ)": 0.01, "rev-vdW-DF2": -0.07, "RPBE": -0.59, "ωB97M-V": 0.15}, {"member": "Me", "note": "Its own record lists a doubt. It lies at whichever site of one amorphous patch its own search chose, so a difference from another member can be that of their sites.", "r²SCAN+rVV10": -0.13, "HSE06-D3(BJ)": -0.1, "rev-vdW-DF2": -0.19, "RPBE": -0.39, "ωB97M-V": 0.01}], "agreement": {"margin": 0.03, "all methods but RPBE": {"on_each_member's_sign": {"agree": 0, "disagree": 1, "too_close_to_tell": 1}, "on_each_pair's_order": {"agree": 1, "disagree": 0}}, "all methods": {"on_each_member's_sign": {"agree": 0, "disagree": 1, "too_close_to_tell": 1}, "on_each_pair's_order": {"agree": 0, "disagree": 1}}, "HSE06-D3(BJ) against r²SCAN+rVV10": {"on_each_member's_sign": {"agree": 1, "disagree": 0, "too_close_to_tell": 1}, "on_each_pair's_order": {"agree": 1, "disagree": 0}, "mean_difference": 0.015, "mean_absolute_difference_as_percent_of_the_mean_size": 21.4, "mean_absolute_difference_in_changes_between_members_as_percent_of_their_mean_size": 21.4}, "rev-vdW-DF2 against r²SCAN+rVV10": {"on_each_member's_sign": {"agree": 1, "disagree": 0, "too_close_to_tell": 1}, "on_each_pair's_order": {"agree": 1, "disagree": 0}, "mean_difference": -0.07, "mean_absolute_difference_as_percent_of_the_mean_size": 100.0, "mean_absolute_difference_in_changes_between_members_as_percent_of_their_mean_size": 14.3}, "ωB97M-V against r²SCAN+rVV10": {"on_each_member's_sign": {"agree": 0, "disagree": 0, "too_close_to_tell": 2}, "on_each_pair's_order": {"agree": 1, "disagree": 0}, "mean_difference": 0.14, "mean_absolute_difference_as_percent_of_the_mean_size": 200.0, "mean_absolute_difference_in_changes_between_members_as_percent_of_their_mean_size": 0.0}, "RPBE against r²SCAN+rVV10": {"on_each_member's_sign": {"agree": 1, "disagree": 0, "too_close_to_tell": 1}, "on_each_pair's_order": {"agree": 0, "disagree": 1}, "mean_difference": -0.43, "mean_absolute_difference_as_percent_of_the_mean_size": 614.3, "mean_absolute_difference_in_changes_between_members_as_percent_of_their_mean_size": 242.9}}}]}